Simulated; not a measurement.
{"formula": "RbNaS", "space_group": "P4/nmm", "property": "large polarons", "method": {"name": "r²SCAN+rVV10, by Fröhlich's model and Feynman's solution of it, from the band masses, the Born charges and the vibrations at Γ, with the response to a field in r²SCAN", "program": "dft", "known_error": "In our tests on six simple semiconductors and halides, the electrons' coupling lay within 20% of the value that follows from measurements in five (listed by Devreese, arXiv:cond-mat/0004497) and was half of it in CuCl (whose measured phonon we took from memory), and holes, edges of d or f bands and compounds of Pb, Bi or Po weren't tested."}, "notes": ["Masses are in electron masses, at the polar phonons' energy from each band edge, and α is the Fröhlich coupling. The model leaves out short-range forces, which can trap a carrier whatever its α.", "The remaining notes are on the crystal's structure and ground state.", "The gap in r²SCAN+rVV10 is typically 20 to 30% too narrow, by our tests."], "caution": "The crystal's structure or ground state is in some doubt; see the notes after the results.", "values": {"electron_frohlich_coupling": 2.06, "electron_polaron_binding_meV": 58, "electron_polaron_mass_m_e": 0.44, "hole_frohlich_coupling": 5.2, "hole_polaron_binding_meV": 154, "hole_polaron_mass_m_e": null, "mean_longitudinal_polar_phonon_meV": 27}, "structure": {"origin_choice": 2, "cell": {"a": 4.664, "c": 7.508}, "sites": [["Rb", "2c", 0.25, 0.25, 0.3509], ["Na", "2a", 0.75, 0.25, 0], ["S", "2c", 0.25, 0.25, 0.7943]], "relaxed_in": "r²SCAN+rVV10", "starting_structure": "a measured one from the Crystallography Open Database"}, "ground_state": {"method": "r²SCAN+rVV10", "program": "dft", "energy_above_hull_meV_per_atom": 0, "magnetic_order": "none"}, "notes_on_the_results": {"notes": ["ε∞ is 3.31 and ε₀ is 7.37, and 1/ε∞ − 1/ε₀, as a mean over directions, is 0.166. The longitudinal polar modes that screen most lie between 13 and 34 meV.", "Electrons, at Γ: the conductivity mass is 0.30, and α uses ⟨√m⟩² = 0.30. Summed over the polar modes, α is 2.06, and with a mean phonon of 27 meV the length √(ħ/2mω) is 21.6 Å. The polaron is bound by 58.0 meV, and its mass is 0.44.", "Holes, at Z: the conductivity mass is 2.0, and α uses ⟨√m⟩² = 1.9, over 2 bands. Summed over the polar modes, α is 5.20, and with a mean phonon of 27 meV the length √(ħ/2mω) is 8.5 Å. The polaron is bound by 154 meV, and its mass is 12. With the band's anisotropy, the coupling is taken to add to the polaron's mass as α = 5.77 would in a round band. The bands' mixing, which is left out, would make the polaron heavier. By direction and band, the masses run from about 0.62 to 4.9 or more, so one mass stands for them only roughly. The polaron's mass counts as no value, since at so strong a coupling it rises steeply with any error in α, and the carrier may trap itself.", "The remaining notes are on the crystal's structure and ground state.", "Learned potentials relaxed some other structures of this formula and put them higher, and DFT didn't calculate them, so one may still be lower."]}, "run_times": {"this_property": ["r²SCAN+rVV10 finite-difference Γ-point phonons with their ground state (6 atoms, 75 k-points): 38 s on 4 vCPUs (Intel Xeon Platinum 8375C).", "r²SCAN DFPT permittivity and Born charges with their ground state (6 atoms, 75 k-points, further k-points of its own for the field's response): 13 s on 4 vCPUs (AMD EPYC).", "r²SCAN+rVV10 single point with band energies, 2 runs (6 atoms, 75 k-points, bands at 49 k-points): 11 s each on 4 vCPUs (Intel Xeon).", "Together these used 4.9 vCPU-minutes."]}}